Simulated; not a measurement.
{"formula": "SnVSe2", "space_group": "R-3m", "property": "band gap", "method": {"name": "HSE06, without phonons or spin–orbit coupling", "program": "dft", "known_error": "In our tests HSE06 left no gap in two magnets that are measured to have one of about 1 eV or more."}, "notes": ["The calculation keeps the crystal's symmetry, so it could miss a gap that needs orbitals or charges to order, or atoms to pair.", "The remaining notes are on the crystal's structure and ground state.", "Without a U, r²SCAN can turn an insulating sulfide or selenide with moments into a metal, as r²SCAN did GaV₄S₈ in our tests, though most such metals had no gap in HSE06 either.", "r²SCAN can give a metal moments that are too large, or that the real one lacks, and can choose the wrong order."], "caution": "The crystal's structure or ground state is in some doubt; see the notes after the results.", "values": {"band_gap_eV": 0.0}, "structure": {"cell": {"a": 3.488, "c": 26.62}, "sites": [["Sn", "3a", 0, 0, 0], ["V", "3b", 0, 0, 0.5], ["Se", "6c", 0, 0, 0.1099]], "relaxed_in": "r²SCAN", "starting_structure": "a calculated one from the Alexandria database"}, "ground_state": {"method": "r²SCAN", "program": "dft", "energy_above_hull_meV_per_atom": 140, "band_gap_eV": 0.0, "band_gap_with_spin_orbit_eV": 0.0, "magnetic_order": "antiferromagnetic"}, "notes_on_the_results": {"notes": ["The remaining notes are on the crystal's structure and ground state.", "Another structure of this formula, one from Alexandria in space group P-6m2, lies 6 meV per atom below the crystal.", "A distortion to a lower symmetry strains the crystal by up to 2.0% and shifts atoms by up to 0.03 Å, which is averaged out in the structure that is given."]}, "run_times": {"this_property": ["HSE06 single point with band energies, 2 runs (8 atoms, 80 k-points, bands at 11 k-points, spin-polarised): 72 to 92 s each on 16 vCPUs (Intel Xeon).", "PBEsol+U single point, 6 runs (8 atoms, 18 k-points, spin-polarised): 6 to 8 s each on 4 vCPUs (Intel Xeon), summing to 42 s.", "PBEsol+U search for the lowest filling of the orbitals (8 atoms, 18 k-points, spin-polarised, light settings): 55 s on 4 vCPUs (Intel Xeon).", "Together these used 50 vCPU-minutes."]}}